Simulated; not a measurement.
{"formula": "HfGa3", "space_group": "Pm-3m", "property": "orbital make-up of the electronic states", "method": {"name": "r²SCAN, with Löwdin's projections of the states", "program": "our DFT code", "known_error": "In our tests on 61 crystals, our DFT code and VASP agreed within 0.05 eV on a centre and 1 point on a share nine times in ten, but another choice of orbitals often changes a share by 10 to 60% of itself, and typically moves a centre by 0.1 eV, or by 0.3 for an early metal's d and 0.7 for a metal's p."}, "notes": ["Our DFT code projects the states on free atoms' orbitals, made orthogonal by Löwdin's method, and our own script averages over energy, so counts and shares are approximate.", "A shell's centre is the mean energy of the middle 80% of its filled states, over all its element's atoms, and its marks are the means around their 10% and 90% points. Its count includes its share of the bonds, so a formally empty shell has one too.", "Energies are from the Fermi level, and states are counted down to −17 eV. A shell may have gaps between its marks, so its centre is a mean and needn't be a level. Weight in a distant band can pull a mark far out, and the centre too.", "Densities of states are of both spins, and are converged to about 5%, except beside narrow peaks and in dips. Those at the Fermi level are averaged over about 0.1 eV, so beside a steep edge they take in its tail.", "The rest of the states lies in shells that aren't named, such as most elements' outer s, or in no orbital, as between the atoms. Most metals' empty p shells aren't projected on, so their neighbours' counts and shares take in part of that weight.", "These states are calculated without spin–orbit coupling, which would split Hf 5d."], "values": {"filled_shells": {"Hf 5d": {"electrons_per_atom": 3.3, "centre_eV": -3.28, "lower_mark_eV": -7.4, "upper_mark_eV": -0.8}, "Ga 4s": {"electrons_per_atom": 1.0, "centre_eV": -6.94, "lower_mark_eV": -10.8, "upper_mark_eV": -1.9}, "Ga 4p": {"electrons_per_atom": 2.0, "centre_eV": -4.51, "lower_mark_eV": -9.4, "upper_mark_eV": -1.3}}, "states_at_the_fermi_level_per_eV_per_atom": 0.33, "mean_states_per_eV_per_atom_in_ranges_from_the_fermi_level": {"−1.5 to 0 eV": 0.28, "−0.3 to 0 eV": 0.33, "0 to 0.3 eV": 0.44, "0 to 1.5 eV": 0.47}, "shares_at_the_fermi_level_percent": {"Ga 4p": 41, "Hf 5d": 32, "Ga 4s": 22, "the rest": 5}, "states_at_the_fermi_level_per_eV_per_atom_of_its_element": {"Hf 5d": 0.42, "Ga 4s": 0.099, "Ga 4p": 0.18}}, "structure": {"cell": {"a": 4.065}, "sites": [["Hf", "1a", 0, 0, 0], ["Ga", "3c", 0, 0.5, 0.5]], "relaxed_in": "r²SCAN", "starting_structure": "a calculated one from the Alexandria database"}, "ground_state": {"method": "r²SCAN", "program": "our DFT code", "energy_above_hull_meV_per_atom": 43, "magnetic_order": "none"}, "notes_on_the_results": {"notes": ["Within 1.5 eV of the Fermi level the density of states, per eV and atom and averaged over about 0.1 eV, is highest (0.60) at +1.25 eV. Within 1.5 eV of the Fermi level it is lowest (0.22) at −0.35 eV.", "The remaining notes are on the crystal's structure and ground state.", "The crystal lies 43 meV per atom above another structure of this formula, a measured one (COD 1522705) in space group I4/mmm."]}, "run_times": {"this_property": ["Our DFT code, r²SCAN single point with density of states (4 atoms, 9×9×9 k-mesh, 16×16×16 k-mesh for the density of states): 13 s on 4 vCPUs (Intel Xeon)."]}}